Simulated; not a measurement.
{"series": "dissociative adsorption, as the site changes (reaction: NH₃(g) → NH₂* + H*; crystal: Ge; face: (001)-2×1; cover of the other sites: none)", "what_changes": "the site", "about": "These values are gathered from the members' own records, and the series may have further members that aren't given here. A pair of members is compared in the methods that have both. The methods disagree on it if two put it in opposite orders, each by more than any stated margin, and it's otherwise too close to tell if one is within that margin. Signs are counted likewise. A percentage is null where the mean size is within the margin. Agreement between methods doesn't show that they're right.", "quantities": [{"quantity": "the barrier from the lowest earlier minimum on the surface to the saddle, in eV", "methods_and_checks": ["Plane-wave PAW DFT on slabs in the DFT code, with no zero-point terms. A learned potential proposed the structures, r²SCAN+rVV10 converged them, and any other method is a single point on those. This sort of step missed our check against measurements. Against 3 measured activation energies of hydrides' and HCl's sticking on Si(001) and Ge(001), with zero-point terms added and the lowest of our mechanisms for each, r²SCAN+rVV10 was off by 0.33 eV on average (98% of their mean size), and too low in each. On the same structures the error was 0.26 eV (77%) in HSE06-D3(BJ), 0.21 eV (62%) in rev-vdW-DF2, 0.19 eV (57%) in RPBE. An apparent activation energy of sticking is only a rough measure of the saddle's energy from the gas. RPBE has no dispersion term, so can put a state that dispersion binds, as it does a large adsorbed molecule, far too high. The methods' agreement is therefore also counted without it."], "members": [{"member": "at neighbouring atoms of two dimers in one row (bare Ge and bare Ge)", "r²SCAN+rVV10": 1.28, "HSE06-D3(BJ)": 1.44, "rev-vdW-DF2": 1.26, "RPBE": 1.32}, {"member": "at the two atoms of one dimer (bare Ge and bare Ge)", "r²SCAN+rVV10": 1.32, "HSE06-D3(BJ)": 1.44, "rev-vdW-DF2": 1.34, "RPBE": 1.4}], "agreement": {"margin": 0.03, "all methods but RPBE": {"on_each_member's_sign": {"agree": 2, "disagree": 0}, "on_each_pair's_order": {"agree": 0, "disagree": 0, "too_close_to_tell": 1}}, "all methods": {"on_each_member's_sign": {"agree": 2, "disagree": 0}, "on_each_pair's_order": {"agree": 0, "disagree": 0, "too_close_to_tell": 1}}, "HSE06-D3(BJ) against r²SCAN+rVV10": {"on_each_member's_sign": {"agree": 2, "disagree": 0}, "on_each_pair's_order": {"agree": 0, "disagree": 0, "too_close_to_tell": 1}, "mean_difference": 0.14, "mean_absolute_difference_as_percent_of_the_mean_size": 10.8, "mean_absolute_difference_in_changes_between_members_as_percent_of_their_mean_size": 100.0}, "rev-vdW-DF2 against r²SCAN+rVV10": {"on_each_member's_sign": {"agree": 2, "disagree": 0}, "on_each_pair's_order": {"agree": 1, "disagree": 0}, "mean_difference": 0.0, "mean_absolute_difference_as_percent_of_the_mean_size": 1.5, "mean_absolute_difference_in_changes_between_members_as_percent_of_their_mean_size": 100.0}, "RPBE against r²SCAN+rVV10": {"on_each_member's_sign": {"agree": 2, "disagree": 0}, "on_each_pair's_order": {"agree": 1, "disagree": 0}, "mean_difference": 0.06, "mean_absolute_difference_as_percent_of_the_mean_size": 4.6, "mean_absolute_difference_in_changes_between_members_as_percent_of_their_mean_size": 100.0}}}, {"quantity": "the largest rise on the whole way from the reactants to the products, any desorption included, in eV", "methods_and_checks": ["Plane-wave PAW DFT on slabs in the DFT code, with no zero-point terms. A learned potential proposed the structures, r²SCAN+rVV10 converged them, and any other method is a single point on those. This sort of step missed our check against measurements. Against 3 measured activation energies of hydrides' and HCl's sticking on Si(001) and Ge(001), with zero-point terms added and the lowest of our mechanisms for each, r²SCAN+rVV10 was off by 0.33 eV on average (98% of their mean size), and too low in each. On the same structures the error was 0.26 eV (77%) in HSE06-D3(BJ), 0.21 eV (62%) in rev-vdW-DF2, 0.19 eV (57%) in RPBE. An apparent activation energy of sticking is only a rough measure of the saddle's energy from the gas. RPBE has no dispersion term, so can put a state that dispersion binds, as it does a large adsorbed molecule, far too high. The methods' agreement is therefore also counted without it."], "members": [{"member": "at neighbouring atoms of two dimers in one row (bare Ge and bare Ge)", "r²SCAN+rVV10": 1.28, "HSE06-D3(BJ)": 1.44, "rev-vdW-DF2": 1.26, "RPBE": 1.32}, {"member": "at the two atoms of one dimer (bare Ge and bare Ge)", "r²SCAN+rVV10": 1.32, "HSE06-D3(BJ)": 1.44, "rev-vdW-DF2": 1.34, "RPBE": 1.4}], "agreement": {"margin": 0.03, "all methods but RPBE": {"on_each_member's_sign": {"agree": 2, "disagree": 0}, "on_each_pair's_order": {"agree": 0, "disagree": 0, "too_close_to_tell": 1}}, "all methods": {"on_each_member's_sign": {"agree": 2, "disagree": 0}, "on_each_pair's_order": {"agree": 0, "disagree": 0, "too_close_to_tell": 1}}, "HSE06-D3(BJ) against r²SCAN+rVV10": {"on_each_member's_sign": {"agree": 2, "disagree": 0}, "on_each_pair's_order": {"agree": 0, "disagree": 0, "too_close_to_tell": 1}, "mean_difference": 0.14, "mean_absolute_difference_as_percent_of_the_mean_size": 10.8, "mean_absolute_difference_in_changes_between_members_as_percent_of_their_mean_size": 100.0}, "rev-vdW-DF2 against r²SCAN+rVV10": {"on_each_member's_sign": {"agree": 2, "disagree": 0}, "on_each_pair's_order": {"agree": 1, "disagree": 0}, "mean_difference": 0.0, "mean_absolute_difference_as_percent_of_the_mean_size": 1.5, "mean_absolute_difference_in_changes_between_members_as_percent_of_their_mean_size": 100.0}, "RPBE against r²SCAN+rVV10": {"on_each_member's_sign": {"agree": 2, "disagree": 0}, "on_each_pair's_order": {"agree": 1, "disagree": 0}, "mean_difference": 0.06, "mean_absolute_difference_as_percent_of_the_mean_size": 4.6, "mean_absolute_difference_in_changes_between_members_as_percent_of_their_mean_size": 100.0}}}, {"quantity": "the saddle's energy from the gas, in eV", "methods_and_checks": ["Plane-wave PAW DFT on slabs in the DFT code, with no zero-point terms. A learned potential proposed the structures, r²SCAN+rVV10 converged them, and any other method is a single point on those. This sort of step missed our check against measurements. Against 3 measured activation energies of hydrides' and HCl's sticking on Si(001) and Ge(001), with zero-point terms added and the lowest of our mechanisms for each, r²SCAN+rVV10 was off by 0.33 eV on average (98% of their mean size), and too low in each. On the same structures the error was 0.26 eV (77%) in HSE06-D3(BJ), 0.21 eV (62%) in rev-vdW-DF2, 0.19 eV (57%) in RPBE. An apparent activation energy of sticking is only a rough measure of the saddle's energy from the gas. RPBE has no dispersion term, so can put a state that dispersion binds, as it does a large adsorbed molecule, far too high. The methods' agreement is therefore also counted without it."], "members": [{"member": "at neighbouring atoms of two dimers in one row (bare Ge and bare Ge)", "r²SCAN+rVV10": 0.05, "HSE06-D3(BJ)": 0.25, "rev-vdW-DF2": 0.25, "RPBE": 0.66}, {"member": "at the two atoms of one dimer (bare Ge and bare Ge)", "r²SCAN+rVV10": 0.12, "HSE06-D3(BJ)": 0.28, "rev-vdW-DF2": 0.36, "RPBE": 0.77}], "agreement": {"margin": 0.03, "all methods but RPBE": {"on_each_member's_sign": {"agree": 2, "disagree": 0}, "on_each_pair's_order": {"agree": 0, "disagree": 0, "too_close_to_tell": 1}}, "all methods": {"on_each_member's_sign": {"agree": 2, "disagree": 0}, "on_each_pair's_order": {"agree": 0, "disagree": 0, "too_close_to_tell": 1}}, "HSE06-D3(BJ) against r²SCAN+rVV10": {"on_each_member's_sign": {"agree": 2, "disagree": 0}, "on_each_pair's_order": {"agree": 0, "disagree": 0, "too_close_to_tell": 1}, "mean_difference": 0.18, "mean_absolute_difference_as_percent_of_the_mean_size": 211.8, "mean_absolute_difference_in_changes_between_members_as_percent_of_their_mean_size": 57.1}, "rev-vdW-DF2 against r²SCAN+rVV10": {"on_each_member's_sign": {"agree": 2, "disagree": 0}, "on_each_pair's_order": {"agree": 1, "disagree": 0}, "mean_difference": 0.22, "mean_absolute_difference_as_percent_of_the_mean_size": 258.8, "mean_absolute_difference_in_changes_between_members_as_percent_of_their_mean_size": 57.1}, "RPBE against r²SCAN+rVV10": {"on_each_member's_sign": {"agree": 2, "disagree": 0}, "on_each_pair's_order": {"agree": 1, "disagree": 0}, "mean_difference": 0.63, "mean_absolute_difference_as_percent_of_the_mean_size": 741.2, "mean_absolute_difference_in_changes_between_members_as_percent_of_their_mean_size": 57.1}}}, {"quantity": "the adsorption energy, in eV", "methods_and_checks": ["Plane-wave PAW DFT on slabs in the DFT code, with no zero-point terms. A learned potential proposed the structures, r²SCAN+rVV10 converged them, and any other method is a single point on those. This sort of step missed our check against measurements. Against 3 measured activation energies of hydrides' and HCl's sticking on Si(001) and Ge(001), with zero-point terms added and the lowest of our mechanisms for each, r²SCAN+rVV10 was off by 0.33 eV on average (98% of their mean size), and too low in each. On the same structures the error was 0.26 eV (77%) in HSE06-D3(BJ), 0.21 eV (62%) in rev-vdW-DF2, 0.19 eV (57%) in RPBE. An apparent activation energy of sticking is only a rough measure of the saddle's energy from the gas. RPBE has no dispersion term, so can put a state that dispersion binds, as it does a large adsorbed molecule, far too high. The methods' agreement is therefore also counted without it."], "members": [{"member": "at neighbouring atoms of two dimers in one row (bare Ge and bare Ge)", "r²SCAN+rVV10": -1.23, "HSE06-D3(BJ)": -1.2, "rev-vdW-DF2": -1.01, "RPBE": -0.65}, {"member": "at the two atoms of one dimer (bare Ge and bare Ge)", "r²SCAN+rVV10": -1.2, "HSE06-D3(BJ)": -1.16, "rev-vdW-DF2": -0.98, "RPBE": -0.63}], "agreement": {"margin": 0.03, "all methods but RPBE": {"on_each_member's_sign": {"agree": 2, "disagree": 0}, "on_each_pair's_order": {"agree": 0, "disagree": 0, "too_close_to_tell": 1}}, "all methods": {"on_each_member's_sign": {"agree": 2, "disagree": 0}, "on_each_pair's_order": {"agree": 0, "disagree": 0, "too_close_to_tell": 1}}, "HSE06-D3(BJ) against r²SCAN+rVV10": {"on_each_member's_sign": {"agree": 2, "disagree": 0}, "on_each_pair's_order": {"agree": 0, "disagree": 0, "too_close_to_tell": 1}, "mean_difference": 0.035, "mean_absolute_difference_as_percent_of_the_mean_size": 2.9, "mean_absolute_difference_in_changes_between_members_as_percent_of_their_mean_size": 33.3}, "rev-vdW-DF2 against r²SCAN+rVV10": {"on_each_member's_sign": {"agree": 2, "disagree": 0}, "on_each_pair's_order": {"agree": 0, "disagree": 0, "too_close_to_tell": 1}, "mean_difference": 0.22, "mean_absolute_difference_as_percent_of_the_mean_size": 18.1, "mean_absolute_difference_in_changes_between_members_as_percent_of_their_mean_size": 0.0}, "RPBE against r²SCAN+rVV10": {"on_each_member's_sign": {"agree": 2, "disagree": 0}, "on_each_pair's_order": {"agree": 0, "disagree": 0, "too_close_to_tell": 1}, "mean_difference": 0.575, "mean_absolute_difference_as_percent_of_the_mean_size": 47.3, "mean_absolute_difference_in_changes_between_members_as_percent_of_their_mean_size": 33.3}}}, {"quantity": "the reaction energy, in eV", "methods_and_checks": ["Plane-wave PAW DFT on slabs in the DFT code, with no zero-point terms. A learned potential proposed the structures, r²SCAN+rVV10 converged them, and any other method is a single point on those. This sort of step missed our check against measurements. Against 3 measured activation energies of hydrides' and HCl's sticking on Si(001) and Ge(001), with zero-point terms added and the lowest of our mechanisms for each, r²SCAN+rVV10 was off by 0.33 eV on average (98% of their mean size), and too low in each. On the same structures the error was 0.26 eV (77%) in HSE06-D3(BJ), 0.21 eV (62%) in rev-vdW-DF2, 0.19 eV (57%) in RPBE. An apparent activation energy of sticking is only a rough measure of the saddle's energy from the gas. RPBE has no dispersion term, so can put a state that dispersion binds, as it does a large adsorbed molecule, far too high. The methods' agreement is therefore also counted without it."], "members": [{"member": "at neighbouring atoms of two dimers in one row (bare Ge and bare Ge)", "r²SCAN+rVV10": -0.82, "HSE06-D3(BJ)": -0.69, "rev-vdW-DF2": -0.48, "RPBE": -0.14}, {"member": "at the two atoms of one dimer (bare Ge and bare Ge)", "r²SCAN+rVV10": -1.01, "HSE06-D3(BJ)": -0.91, "rev-vdW-DF2": -0.63, "RPBE": -0.31}], "agreement": {"margin": 0.03, "all methods but RPBE": {"on_each_member's_sign": {"agree": 2, "disagree": 0}, "on_each_pair's_order": {"agree": 1, "disagree": 0}}, "all methods": {"on_each_member's_sign": {"agree": 2, "disagree": 0}, "on_each_pair's_order": {"agree": 1, "disagree": 0}}, "HSE06-D3(BJ) against r²SCAN+rVV10": {"on_each_member's_sign": {"agree": 2, "disagree": 0}, "on_each_pair's_order": {"agree": 1, "disagree": 0}, "mean_difference": 0.115, "mean_absolute_difference_as_percent_of_the_mean_size": 12.6, "mean_absolute_difference_in_changes_between_members_as_percent_of_their_mean_size": 15.8}, "rev-vdW-DF2 against r²SCAN+rVV10": {"on_each_member's_sign": {"agree": 2, "disagree": 0}, "on_each_pair's_order": {"agree": 1, "disagree": 0}, "mean_difference": 0.36, "mean_absolute_difference_as_percent_of_the_mean_size": 39.3, "mean_absolute_difference_in_changes_between_members_as_percent_of_their_mean_size": 21.1}, "RPBE against r²SCAN+rVV10": {"on_each_member's_sign": {"agree": 2, "disagree": 0}, "on_each_pair's_order": {"agree": 1, "disagree": 0}, "mean_difference": 0.69, "mean_absolute_difference_as_percent_of_the_mean_size": 75.4, "mean_absolute_difference_in_changes_between_members_as_percent_of_their_mean_size": 10.5}}}]}